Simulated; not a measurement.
{"formula": "LaFeCuSi2", "space_group": "I-4m2", "property": "magnetocrystalline anisotropy and orbital moments", "method": {"name": "r²SCAN with spin–orbit coupling, in the projected form, by second variation, summed by tetrahedra", "program": "dft", "known_error": "On 20 ferromagnetic metals in our tests, given their measured structures and orders, it had the measured easy direction for 16 and the anisotropy constant within a factor of two for 10, but another order can reverse its sign. r²SCAN has no unique form for spins that can tilt. On 60 random magnets with small cells, in the DFT code but with smearing, older PAW data and coarser k-meshes, the spin–orbit part in its multicollinear form, which we trust less, differed from the projected form's by a median of 21%, and had the other sign for 6. In the projected form, second variation came within 10% of self-consistent runs for 56 of the 58 of those that had both."}, "notes": ["The anisotropy is for 0 K, and includes the dipolar energy. We haven't tested the orbital moments against measurements.", "The remaining notes are on the crystal's structure and ground state.", "r²SCAN puts the magnetic metals Cr, Fe and Co too low in energy beside many of their compounds, so one that has been made can seem unstable, most of all where that element is among its competing phases.", "r²SCAN can give a metal moments that are too large, or that the real one lacks, and can choose the wrong order."], "values": {"anisotropy_constant_MJ_per_m3": 0.061, "anisotropy_energy_meV_per_magnetic_atom": 0.033, "easy_axis": "[110]", "hard_axis": "[1 −1 0]", "direction_is_clear_of_the_k_point_error": true, "orbital_moments_μB": {"spins along [110]": {"Fe": 0.061}, "spins along c": {"Fe": 0.06}}}, "structure": {"cell": {"a": 4.152, "c": 9.943}, "sites": [["La", "2a", 0, 0, 0], ["Fe", "2c", 0, 0.5, 0.25], ["Cu", "2d", 0, 0.5, 0.75], ["Si", "4e", 0, 0, 0.3712]], "relaxed_in": "r²SCAN", "starting_structure": "a calculated one from the Open Quantum Materials Database"}, "ground_state": {"method": "r²SCAN", "program": "dft", "energy_above_hull_meV_per_atom": 51, "magnetic_order": "antiferromagnetic"}, "notes_on_the_results": {"notes": ["In the calculated order, spins are opposed in all of the Fe–Fe pairs at 4.15 Å and in half at 5.77 Å. The real crystal's pattern can be another.", "Spin–orbit coupling is added to the collinear state by second variation. In r²SCAN the spin moments within atomic spheres are Fe ±2.46 μB.", "The easiest direction is [110]. Spins along c cost 0.0326 meV per magnetic atom more, and along [1 −1 0], the hardest, 0.1267. The barrier between the first two is K = 0.061 MJ/m³, to within about 0.008 from the k-points and how they are summed. The order has less symmetry than the crystal, and this is for the domain whose spins are reversed by the shortest step along [1 −1 1] and kept by that along [111].", "In meV per magnetic atom, the energy along c less that along [110] is made of +0.0351 from spin–orbit coupling in second variation with smearing, +0.0028 from removing the smearing and −0.0053 from the dipolar fields between the atoms (without a sample's shape). Half the change in each element's spin–orbit energy is La +0.0456, Fe −0.0553, Cu +0.0466, Si −0.0063. That splits what two elements cause together equally between them, and would add up to the first part if second order were exact.", "Orbital moments are means over a site's atoms, projected on orthogonalised (Löwdin) atomic orbitals, in second variation, and positive where parallel to the atom's spin.", "The dipolar part is summed over the spin density of the run without spin–orbit coupling. It leaves out each atom's field on itself, taking an atom to be all the points that lie nearest to it. With touching spheres as the atoms, it would be −0.0045 meV per magnetic atom, in place of −0.0053.", "In its projected form, r²SCAN sees the spin density only along the direction that is being tested, so a tilt of the spins away from that direction has no exchange field.", "The finest k-mesh has 2,048 points. The directions' energies are summed on it by tetrahedra, which have no smearing but converge more slowly with the k-mesh. The density, the spin and orbital moments and the elements' shares have a Gaussian smearing of 0.1 eV. The PAW data and the cutoff, of 561 eV, are the defaults of the DFT code."]}, "run_times": {"this_property": ["r²SCAN single point (10 atoms, 256 k-points, spin-polarised): 25 s on 4 vCPUs (Intel Xeon).", "NumPy and SciPy, dipolar sum over the spin density: 4 s on 4 vCPUs (Intel Xeon).", "r²SCAN single point with force-theorem magnetic anisotropy, continued from the converged state, 2 runs (10 atoms, 256 k-points, spin-polarised): 98 s and 6.4 min (2,048-point k-mesh for the non-self-consistent bands) on 4 vCPUs (Intel Xeon).", "Together these used 34 vCPU-minutes."]}}